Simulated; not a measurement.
{"formula": "La2CoIrO6", "space_group": "P2_1/c", "property": "surface energy and work function", "of": {"face": "(0 1 0)", "termination": "half a plane of O, with half a plane of O at 0.54 Å and La at 1.40 Å beneath it as cut"}, "method": {"name": "r²SCAN on a slab", "program": "The DFT code (and the DFT code for the ground state's spin–orbit coupling)", "known_error": "In our r²SCAN tests on four faces of Fe and Ni, work functions were 0.25 to 1.0 eV too low, and Fe's mean surface energy matched measurement; other magnets' are untested."}, "notes": ["The slab was started in the crystal's magnetic order, and no other was tried at the face.", "The surface stress is rough: in our test on one face of a metal, it went from 0.8 to 1.9 N/m with the mesh and the thickness.", "The moments are sizes, for each element's outermost atoms, however deep those lie. Each is within a sphere whose radius is about 0.4 of its atom's shortest bond, so a change in that bond at the face changes the value by that alone.", "The cut isn't flat, but goes round some atoms.", "The cut breaks 18.6 La–O (2.43 to 2.71 Å) and 9.3 Co–O (2.08 to 2.09 Å) bonds per nm², for the two new faces together.", "The slab's atoms weren't shaken in DFT, so any distortion that orders the orbitals at the face may have been missed. In our tests with a U on six faces whose ions have a choice of orbitals, shaking lowered two surface energies, by 12 and 23%.", "The slab is bare and stoichiometric. A learned potential (PET-OMat) chose its cut and starting positions, from which r²SCAN relaxed it. A reconstruction may have been missed, and no other thickness was tried.", "The values leave out spin–orbit coupling.", "The remaining notes are on the crystal's structure and ground state.", "The ground state's two gaps alone don't show whether spin–orbit coupling has inverted the bands.", "Without a U, r²SCAN can turn an insulating oxide or halide with moments into a metal.", "The magnetic orders were compared without spin–orbit coupling, which is strong on Ir, and can change which is lowest.", "r²SCAN can give a metal moments that are too large, or that the real one lacks, and can choose the wrong order."], "caution": "Some of these results are doubtful; see the notes after them.", "values": {"surface_energy_J_per_m2": 1.42, "work_function_eV": 4.2, "tensile_surface_stress_averaged_over_directions_N_per_m": -0.2, "outer_atoms_move_out_from_slab_middle_A": {"O": -0.21}, "moment_within_spheres_of_topmost_atoms_μB": {"Co": 2.3, "Ir": 0.66}, "their_moment_within_spheres_in_the_crystal_μB": {"Co": 2.61, "Ir": 0.43}}, "structure": {"cell": {"a": 5.496, "b": 5.803, "c": 9.506, "beta": 124.78}, "sites": [["La", "4e", 0.2328, 0.055, 0.7484], ["Co", "2a", 0, 0, 0], ["Ir", "2d", 0.5, 0, 0.5], ["O", "4e", 0.1584, 0.203, 0.4543], ["O", "4e", 0.265, 0.7043, 0.4588], ["O", "4e", 0.33, 0.0216, 0.2494]], "relaxed_in": "r²SCAN", "starting_structure": "a calculated one from the Materials Project", "slab": {"atoms": 40, "thickness_A": 11.6, "surface_cell": {"a": 5.5, "b": 7.81, "gamma": 90.5}}}, "ground_state": {"method": "r²SCAN", "program": "The DFT code, and the DFT code for spin–orbit coupling, in r²SCAN's locally collinear form", "energy_above_hull_meV_per_atom": 27, "magnetic_order": "ferromagnetic"}, "notes_on_the_results": {"notes": ["The slab has a gap of 0.14 eV, at whose middle the Fermi level is taken.", "In r²SCAN+U (U = 2.3 eV on Co) the crystal has a gap of 0.20 eV. Here it's relaxed and cut without the U, which our slabs keep only for closed shells, or for magnets with a clear gap. The slab's d or f electrons may still have settled in other orbitals than the crystal's, which isn't checked directly.", "Another cut of this face gives 1.38 J/m².", "The remaining notes are on the crystal's structure and ground state.", "The run with the coupling has a gap of 0.16 eV, and the ground state has none without it, where one under 0.05 eV counts as none. With the coupling, single spins ended up to 41° from their starting order and axis, so its changes include that.", "With spin–orbit coupling, Ir's spin density can point many ways within each atom, and r²SCAN has no unique form for that. The run with it takes the locally collinear form, which follows the spin's direction at each point. The gap and Ir's spin can depend strongly on that choice, and on the code. The projected form, which is the DFT code's default and takes only the spin along one axis, tends to give narrower gaps, and the multicollinear form wider ones. None is known to be the most accurate."]}, "run_times": {"this_property": ["The learned potential PET-OMat, first guess at the structure, which DFT may not use (20 atoms): 9 s on 4 vCPUs (AMD EPYC).", "The learned potential PET-OMat, screening and relaxations of candidate slabs, 4 runs (at most 96 atoms): from 1.7 min (1 face) to 9.7 min (14 faces) on 16 vCPUs, summing to 15 min.", "r²SCAN relaxation in a fixed cell (80 atoms, 20 k-points, spin-polarised, cell with vacuum, 7 steps): 20 s on one H100 GPU.", "r²SCAN relaxation in a fixed cell, 4 runs (spin-polarised, cell with vacuum): from 7.0 min (40 atoms, 49 k-points, 7 steps) to 11 min (40 atoms, 35 k-points, 7 steps) on 16 vCPUs, summing to 35 min.", "r²SCAN single point, 7 runs (spin-polarised): from 2.1 min (20 atoms, 840 k-points) to 9.5 min (80 atoms, 35 k-points, cell with vacuum) on 16 vCPUs, summing to 37 min.", "r²SCAN single point (20 atoms, 840 k-points, spin-polarised): 6 s on one H100 GPU.", "r²SCAN single point with band energies (40 atoms, 70 k-points, bands at 29 k-points, spin-polarised, cell with vacuum): 11 min on 16 vCPUs (AMD EPYC).", "Together these used 26 vCPU-hours and 26 s of an H100.", "These runs were for 5 cuts of its faces together."]}}